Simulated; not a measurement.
{"title": "On β-ZrF₄(100), one Zr atom takes 4 Br in exchange for the surface's halide", "sort": "ligand exchange", "process": "A model of a step in thermal atomic layer etching. Materials and reagents are varied systematically, so this pair needn't be a known or workable etch.", "surface": "β-ZrF₄(100). The reacting atom is one of the top Zr atoms, chosen for its low coordination. It starts with 6 F as neighbours, of which 1 F is terminal.", "notation": "Each energy is that of its equation's right side less the left, so it's negative where energy is released. What isn't in square brackets is a gas.", "series": [{"series": "On fluorides and fluorinated surfaces, a metal atom takes 4 Br in exchange for the surface's halide", "what_changes": "the surface", "here": "β-ZrF₄(100)"}, {"series": "On surfaces of ZrF₄, a metal atom takes 4 Br in exchange for the surface's halide", "what_changes": "the face or the site", "here": "β-ZrF₄(100)"}, {"series": "On β-ZrF₄(100), one Zr atom takes 4 of an anionic ligand in exchange for the surface's halide", "what_changes": "the ligand", "here": "Br"}, {"series": "On β-ZrF₄(100), one Zr atom takes one Br after another", "what_changes": "their number", "here": 4}, {"series": "On fluorides and fluorinated surfaces, a metal atom takes as many Br as its valence", "what_changes": "the surface", "here": "β-ZrF₄(100)"}], "method": {"slab": "The slab was cut from the crystal, at r²SCAN+rVV10's lattice, as a stoichiometric and nonpolar one whose ending the learned potential PET-MAD chose. Both its sides were relaxed in r²SCAN+rVV10 before its lowest atoms were held. For this record DFT relaxed all but the 54 held atoms of the slab's 160 (Zr₃₂F₁₂₈), in a periodic cell of 12.59 by 12.59 Å at 75° (1.54 nm²) that is 32.5 Å high.", "dft": "Plane-wave PAW DFT in our DFT code, with a cutoff of 570 eV (around which the plane waves fade out), the Γ point alone, Gaussian smearing of 0.02 eV and a dipole correction. Each gas is one molecule in a box, at the same cutoff. Structures were converged on r²SCAN+rVV10's own forces, to 0.03 eV/Å unless a doubt says otherwise, by our optimiser, in which a learned potential only chooses the next point. Each energy is then a single point with a search for lower electronic states, magnetic ones included. The values in HSE06-D3(BJ), rev-vdW-DF2, RPBE and ωB97M-V are such single points on r²SCAN+rVV10's structures, and not those methods' own minima or saddles. RPBE has no dispersion term, so can put a state that dispersion binds, as it does a large adsorbed molecule, far too high.", "search": "Each changed surface was searched with the potential PET-MAD-S 1.6, learned from r²SCAN without spin, with D3(BJ) added, in 432 to 480 relaxations from random starts, short hot dynamics, ligands placed anew and hops of anions. Only forms in which every ligand is whole and bonded to the reacting atom, and no other metal atom has moved by over 1.6 Å, were counted. Those counts include a deeper search, from new starts and with more moves of anions, for the surface with 3 Br on its Zr atom and 3 F fewer, the surface with 4 Br on its Zr atom and 4 F fewer and the surface without its Zr atom and 4 F. The vacancy was also searched without the limit on moves, which gained 0.1 eV at most. Molecules' shapes and spins were searched with the learned potential OrbMol-v2. DFT relaxed the lowest one or few of each, and its own lowest is given. A lower form may exist.", "crystal": "The bulk crystal is ZrF₄ in the space group C2/c, relaxed in r²SCAN+rVV10, with a 3×3×4 mesh of k-points."}, "known_errors": ["This sort missed our check against the temperatures at which chlorosilanes and TiCl₄ begin to etch fluoride powders, which tests only an order. Over 17 cases, the energy of an atom's whole removal from one flat face in r²SCAN+rVV10 put 28 of 38 like pairs (74%) in the measured order, where the mark was 75% and chance gives 50%. Those cases rest on seven slabs, and no other ligand or sort of surface was tested.", "A search with twice the effort and another seed led DFT to a form of one of the changed surfaces over 0.1 eV lower in 11 of 46 repeated cases (by up to 1.33 eV). Those repeats were made without any deeper search. On halides, slabs with 1.5 to 2.1 times the atoms changed 12 cases' energies by 0.076 eV on average (2.1% of their mean size), and by at most 0.22. VASP, on the same structures and where it found the same total moments, changed 26 cases' energies by 0.035 eV on average (1.3% of their mean size), and by at most 0.18. A finer k-mesh changed 24 cases' energies by 0.007 eV on average (0.2% of their mean size), and by at most 0.08.", "With two or more ligands on the atom, one search alone can miss a far lower form. ", "Molecules and crystals passed our check of the changes between like cases, against measured or tabulated enthalpies, which include the vibrations that these energies lack. r²SCAN+rVV10's mean errors, with their shares of the enthalpies' mean size, were 0.17 eV (5%) for 19 sublimations of halides, 0.10 eV (9%) for 13 gaseous dimers and adducts, 0.31 eV (33%) for 9 gas reactions that each exchange two to four F for Cl (half of it from InF₃ alone) and 0.33 eV (35%) for 4 reactions that form gaseous acetylacetonates. In the first two groups its values mostly lie above the enthalpies. On r²SCAN+rVV10's structures the four shares were 4, 8, 50 and 52% in HSE06-D3(BJ); 11, 10, 39 and 46% in rev-vdW-DF2; 43, 42, 41 and 53% in RPBE; 4, 5, 35 and 24% in ωB97M-V.", "Energies are electronic ones, extrapolated to no smearing, with no zero-point, thermal or entropy terms and no spin–orbit coupling. They hold for this slab and coverage, and the slab's size wasn't varied for this case.", "These are differences between minima. No barrier was calculated, nor any decomposition of the ligands, and each gas is the one written molecule, though some would condense or form larger ones."], "values": [{"quantity": "energy to take up the last ligand from its acid", "definition": "[the surface with 3 Br on its Zr atom and 3 F fewer] + HBr → [the surface with 4 Br on its Zr atom and 4 F fewer] + HF", "eV": {"r²SCAN+rVV10": 0.96, "HSE06-D3(BJ)": 0.83, "rev-vdW-DF2": 0.95, "RPBE": 1.2, "ωB97M-V": 1.0}, "agreement": "The 4 methods with dispersion agree on the sign, and span 0.17 eV, or 18% of r²SCAN+rVV10's value. RPBE, without dispersion, has the same sign as r²SCAN+rVV10."}, {"quantity": "energy for the atom to leave with its ligands", "definition": "[the surface with 4 Br on its Zr atom and 4 F fewer] → [the surface without its Zr atom and 4 F] + ZrBr₄", "eV": {"r²SCAN+rVV10": 1.95, "HSE06-D3(BJ)": 1.82, "rev-vdW-DF2": 1.1, "RPBE": -1.67, "ωB97M-V": 2.09}, "agreement": "The 4 methods with dispersion agree on the sign, and span 0.99 eV, or 51% of r²SCAN+rVV10's value. RPBE, without dispersion, has the opposite sign to r²SCAN+rVV10."}, {"quantity": "energy for the atom to leave as its plain halide", "definition": "[the starting surface] → [the surface without its Zr atom and 4 F] + ZrF₄", "eV": {"r²SCAN+rVV10": 3.45, "HSE06-D3(BJ)": 3.1, "rev-vdW-DF2": 2.56, "RPBE": 0.65, "ωB97M-V": 3.49}, "agreement": "The 4 methods with dispersion agree on the sign, and span 0.93 eV, or 27% of r²SCAN+rVV10's value. RPBE, without dispersion, has the same sign as r²SCAN+rVV10."}, {"quantity": "energy of the whole removal from this site", "definition": "[the starting surface] + 4 HBr → [the surface without its Zr atom and 4 F] + ZrBr₄ + 4 HF", "eV": {"r²SCAN+rVV10": 4.14, "HSE06-D3(BJ)": 3.5, "rev-vdW-DF2": 3.41, "RPBE": 1.58, "ωB97M-V": 4.34}, "agreement": "The 4 methods with dispersion agree on the sign, and span 0.93 eV, or 22% of r²SCAN+rVV10's value. RPBE, without dispersion, has the same sign as r²SCAN+rVV10."}, {"quantity": "energy of the whole removal from the bulk crystal", "definition": "[one Zr atom's share of the bulk crystal] + 4 HBr → ZrBr₄ + 4 HF", "eV": {"r²SCAN+rVV10": 3.28, "HSE06-D3(BJ)": 2.69, "rev-vdW-DF2": 2.74, "RPBE": 1.31, "ωB97M-V": 3.47}, "agreement": "The 4 methods with dispersion agree on the sign, and span 0.78 eV, or 24% of r²SCAN+rVV10's value. RPBE, without dispersion, has the same sign as r²SCAN+rVV10."}, {"quantity": "energy to take up the last ligand from another reagent", "definition": "[the surface with 3 Br on its Zr atom and 3 F fewer] + SiBr₄ → [the surface with 4 Br on its Zr atom and 4 F fewer] + SiFBr₃", "eV": {"r²SCAN+rVV10": 0.41, "HSE06-D3(BJ)": 0.43, "rev-vdW-DF2": 0.47, "RPBE": 0.74, "ωB97M-V": 0.47}, "agreement": "The 4 methods with dispersion agree on the sign, and span 0.06 eV, or 15% of r²SCAN+rVV10's value. RPBE, without dispersion, has the same sign as r²SCAN+rVV10."}, {"quantity": "energy of the whole removal from this site by that reagent", "definition": "[the starting surface] + 4 SiBr₄ → [the surface without its Zr atom and 4 F] + ZrBr₄ + 4 SiFBr₃", "eV": {"r²SCAN+rVV10": 1.95, "HSE06-D3(BJ)": 1.89, "rev-vdW-DF2": 1.49, "RPBE": -0.25, "ωB97M-V": 2.2}, "agreement": "The 4 methods with dispersion agree on the sign, and span 0.71 eV, or 36% of r²SCAN+rVV10's value. RPBE, without dispersion, has the opposite sign to r²SCAN+rVV10."}], "notes": ["In the search for the surface with 3 Br on its Zr atom and 3 F fewer, the learned potential met a form 0.57 eV below its own lowest, in which a ligand was no longer bonded to the reacting atom, and which DFT didn't calculate. That form was passed over, so the state may be metastable.", "In the search for the surface with 4 Br on its Zr atom and 4 F fewer, the learned potential met a form 0.84 eV below its own lowest, in which a ligand was no longer bonded to the reacting atom, and which DFT didn't calculate. That form was passed over, so the state may be metastable."], "states": {"about": "All of these are r²SCAN+rVV10's, unless a key names another method. An atom's number is its place in the cell, and a bonded neighbour is any atom within about 1.3 times the sum of the covalent radii. A slab's gap and edges are those of the whole thin slab at its k-points, surface states and underside included, so they aren't the material's own. Where a molecule has no bound empty level, its LUMO is a state of its box. The dipole is the whole cell's, and is positive where its positive end is on top. Numbers differ from state to state. Positions are those of the reacting atom, its ligands and their bonded neighbours, or of the atoms around a vacancy, with the vacuum along +z.", "each": [{"state": "the starting surface", "formula": "Zr₃₂F₁₂₈", "bonded_neighbours_Å": {"Zr25": "F143 1.87, F133 2.02, F110 2.03, F119 2.04, F124 2.05, F116 2.12"}, "bonds_that_tie_it_to_the_surface_Å": {"Zr25": [2.02, 2.03, 2.04, 2.05, 2.12]}, "bader_charges_e": {"Zr25": 2.88}, "gap_eV": {"r²SCAN+rVV10": 5.56, "HSE06-D3(BJ)": 7.06}, "band_edges_from_the_vacuum_eV": {"r²SCAN+rVV10": {"highest_filled": -10.82, "lowest_empty": -5.26}, "HSE06-D3(BJ)": {"highest_filled": -11.98, "lowest_empty": -4.92}}, "dipole_e_Å": 0.01, "positions_Å": "Zr25 15.18 11.83 17.91; F110 17.09 11.22 18.23; F116 15.98 12.85 16.23; F119 13.26 11.81 17.20; F124 15.23 10.32 16.52; F133 14.82 13.74 18.44; F143 14.66 11.03 19.52"}, {"state": "the surface with 3 Br on its Zr atom and 3 F fewer", "formula": "Zr₃₂Br₃F₁₂₅", "other_starts_relaxed_by_dft_lie_higher_by_eV": [0.25, 0.3, 0.76, 0.92], "bonded_neighbours_Å": {"Zr25": "F118 2.09, F123 2.11, F115 2.18, F132 2.18, Br158 2.50, Br159 2.56, Br160 2.98"}, "bonds_that_tie_it_to_the_surface_Å": {"Zr25": [2.09, 2.11, 2.18, 2.18]}, "ligands'_bonds_to_metal_atoms_Å": ["Br: Br158–Zr25 2.50", "Br: Br159–Zr25 2.56", "Br: Br160–Zr24 2.60, Br160–Zr25 2.98"], "rise_from_its_starting_place_Å": 0.1, "bader_charges_e": {"Zr25": 2.58, "Br158": -0.51, "Br159": -0.56, "Br160": -0.59, "sum over the ligands": -1.67}, "gap_eV": {"r²SCAN+rVV10": 2.91, "HSE06-D3(BJ)": 3.81}, "dipole_e_Å": 0.04}, {"state": "the surface with 4 Br on its Zr atom and 4 F fewer", "formula": "Zr₃₂Br₄F₁₂₄", "other_starts_relaxed_by_dft_lie_higher_by_eV": [0.08, 0.13, 0.21, 0.52, 0.52], "bonded_neighbours_Å": {"Zr25": "F118 2.04, F123 2.08, F115 2.18, Br160 2.50, Br159 2.67, Br157 2.90, Br158 2.90"}, "bonds_that_tie_it_to_the_surface_Å": {"Zr25": [2.04, 2.08, 2.18]}, "ligands'_bonds_to_metal_atoms_Å": ["Br: Br157–Zr24 2.65, Br157–Zr25 2.90", "Br: Br158–Zr21 2.58, Br158–Zr25 2.90", "Br: Br159–Zr24 2.99, Br159–Zr25 2.67", "Br: Br160–Zr25 2.50"], "rise_from_its_starting_place_Å": 0.12, "bader_charges_e": {"Zr25": 2.54, "Br157": -0.58, "Br158": -0.59, "Br159": -0.58, "Br160": -0.49, "sum over the ligands": -2.25}, "gap_eV": {"r²SCAN+rVV10": 3.04, "HSE06-D3(BJ)": 3.94}, "band_edges_from_the_vacuum_eV": {"r²SCAN+rVV10": {"highest_filled": -8.05, "lowest_empty": -5.02}, "HSE06-D3(BJ)": {"highest_filled": -8.58, "lowest_empty": -4.64}}, "dipole_e_Å": 0.21, "positions_Å": "Zr21 18.90 9.63 17.87; Zr24 14.00 15.81 17.99; Zr25 14.93 11.90 18.03; F115 15.76 12.91 16.28; F118 13.21 11.66 16.96; F123 15.38 10.41 16.66; Br157 12.88 13.67 19.08; Br158 17.23 10.82 19.43; Br159 16.19 14.05 19.02; Br160 13.97 10.34 19.74"}, {"state": "HBr", "formula": "HBr", "bonded_neighbours_Å": {"H1": "Br2 1.42"}, "bader_charges_e": {"H1": 0.13, "Br2": -0.13}}, {"state": "HF", "formula": "HF", "bonded_neighbours_Å": {"H1": "F2 0.92"}, "bader_charges_e": {"H1": 0.72, "F2": -0.72}}, {"state": "the surface without its Zr atom and 4 F", "formula": "Zr₃₁F₁₂₄", "other_starts_relaxed_by_dft_lie_higher_by_eV": [0.0, 0.06, 0.11, 0.2], "bonded_neighbours_Å": {"F121": "Zr27 1.91", "F129": "Zr24 1.89", "F109": "Zr21 1.89", "Zr24": "F139 1.89, F129 1.89, F114 2.02, F115 2.12, F140 2.15, F120 2.17", "Zr21": "F109 1.89, F137 1.89, F138 2.05, F110 2.08, F112 2.13, F124 2.15", "Zr23": "F144 1.86, F111 2.04, F113 2.07, F116 2.07, F132 2.08, F123 2.09", "Zr26": "F89 2.03, F69 2.04, F120 2.05, F91 2.05, F67 2.09, F131 2.10, F128 2.11", "F116": "Zr23 2.07, Zr7 2.21"}, "gap_eV": {"r²SCAN+rVV10": 5.34, "HSE06-D3(BJ)": 6.87}, "dipole_e_Å": -0.05, "positions_Å": "Zr21 18.72 9.60 18.00; Zr23 11.12 11.19 16.97; Zr24 13.94 15.61 17.89; Zr26 16.74 14.57 15.05; F109 17.22 10.01 19.06; F116 12.07 10.85 15.17; F121 15.20 10.43 16.27; F129 13.27 13.93 18.42"}, {"state": "ZrBr₄", "formula": "ZrBr₄", "bonded_neighbours_Å": {"Zr1": "Br4 2.47, Br3 2.47, Br2 2.47, Br5 2.47"}, "bader_charges_e": {"Zr1": 2.18, "Br2": -0.55, "Br3": -0.55, "Br4": -0.55, "Br5": -0.55}, "homo_lumo_gap_eV": {"r²SCAN+rVV10": 4.49, "HSE06-D3(BJ)": 5.26}, "positions_Å": "Zr1 8.51 8.47 7.66; Br2 8.68 9.46 9.92; Br3 9.40 6.17 7.70; Br4 9.83 9.84 6.08; Br5 6.15 8.44 6.95"}, {"state": "ZrF₄", "formula": "ZrF₄", "bonded_neighbours_Å": {"Zr1": "F5 1.90, F3 1.90, F2 1.90, F4 1.90"}, "bader_charges_e": {"Zr1": 2.75, "F5": -0.69}}, {"state": "SiBr₄", "formula": "SiBr₄", "bonded_neighbours_Å": {"Si1": "Br4 2.19, Br3 2.19, Br5 2.19, Br2 2.19"}, "bader_charges_e": {"Si1": 2.72, "Br5": -0.68}}, {"state": "SiFBr₃", "formula": "SiBr₃F", "bonded_neighbours_Å": {"Si1": "F2 1.58, Br3 2.18, Br4 2.18, Br5 2.18"}, "bader_charges_e": {"Si1": 2.94, "F2": -0.86, "Br5": -0.69}}]}, "run_times": ["r²SCAN+rVV10 relaxation in our DFT code, with the learned potential PET-MAD choosing the steps, 24 runs (155 to 160 atoms): 52 to 510 s each on 16 vCPUs (AMD EPYC, Intel Xeon).", "r²SCAN+rVV10 single point in our DFT code, with a search for lower electronic states, 24 runs (155 to 160 atoms): 105 to 1,287 s each on 16 vCPUs (AMD EPYC, AMD EPYC 9755, Intel Xeon).", "search for low forms with the learned potential PET-MAD and D3(BJ), 9 runs (155 to 160 atoms): 1,856 to 3,669 s each on 16 vCPUs (AMD EPYC, Intel Xeon).", "search for low forms with the learned potential PET-MAD and D3(BJ), 3 runs (155 to 160 atoms): 2,904 to 3,748 s each on 32 vCPUs (AMD EPYC).", "rev-vdW-DF2 single point in our DFT code, with a search for lower electronic states, 5 runs (155 to 160 atoms): 51 to 157 s each on 16 vCPUs (AMD EPYC, AMD EPYC 9755, Intel Xeon).", "RPBE single point in our DFT code, with a search for lower electronic states, 5 runs (155 to 160 atoms): 42 to 118 s each on 16 vCPUs (AMD EPYC, Intel Xeon).", "HSE06-D3(BJ) single point in our DFT code, with a search for lower electronic states, 2 runs (155 to 160 atoms): 21 to 23 s each on one H200.", "ωB97M-V single point in our DFT code, with a search for lower electronic states (160 atoms): 59 s on one H200.", "HSE06-D3(BJ) single point in our DFT code, with a search for lower electronic states, 2 runs (160 atoms): 730 to 1,263 s each on 16 vCPUs (AMD EPYC 9755, Intel Xeon).", "ωB97M-V single point in our DFT code, with a search for lower electronic states, 2 runs (160 atoms): 3,927 to 4,062 s each on 16 vCPUs (Intel Xeon).", "search for a molecule's low forms with the learned potential OrbMol-v2, 6 runs (2 to 5 atoms): 9 to 16 s each on 8 vCPUs (AMD EPYC, Intel Xeon).", "r²SCAN+rVV10 relaxation of a molecule in our DFT code, with the learned potential OrbMol-v2 choosing the steps, 6 runs (2 to 5 atoms): 12 to 23 s each on 16 vCPUs (AMD EPYC, Intel Xeon).", "r²SCAN+rVV10 single point of a molecule in our DFT code, with a search for lower electronic states, 6 runs (2 to 5 atoms): 32 to 78 s each on 8 vCPUs (AMD EPYC, Intel Xeon).", "rev-vdW-DF2 single point of a molecule in our DFT code, with a search for lower electronic states, 6 runs (2 to 5 atoms): 18 to 37 s each on 8 vCPUs (AMD EPYC, Intel Xeon).", "RPBE single point of a molecule in our DFT code, with a search for lower electronic states, 6 runs (2 to 5 atoms): 9 to 19 s each on 8 vCPUs (AMD EPYC, Intel Xeon).", "HSE06-D3(BJ) single point of a molecule in our DFT code, with a search for lower electronic states, 2 runs (2 atoms): 19 to 21 s each on 8 vCPUs (AMD EPYC).", "ωB97M-V single point of a molecule in our DFT code, with a search for lower electronic states, 2 runs (2 atoms): 59 to 66 s each on 8 vCPUs (AMD EPYC).", "HSE06-D3(BJ) single point in our DFT code, with a search for lower electronic states (155 atoms): 22 s on one H100.", "ωB97M-V single point in our DFT code, with a search for lower electronic states, 2 runs (155 atoms): 62 to 63 s each on one H100.", "HSE06-D3(BJ) single point of a molecule in our DFT code, with a search for lower electronic states (5 atoms): 24 s on 16 vCPUs (AMD EPYC).", "ωB97M-V single point of a molecule in our DFT code, with a search for lower electronic states (5 atoms): 110 s on 16 vCPUs (Intel Xeon).", "HSE06-D3(BJ) single point of a molecule in our DFT code, with a search for lower electronic states, 3 runs (5 atoms): 11 to 12 s each on one H200.", "ωB97M-V single point of a molecule in our DFT code, with a search for lower electronic states, 2 runs (5 atoms): 14 to 17 s each on one H200.", "ωB97M-V single point of a molecule in our DFT code, with a search for lower electronic states (5 atoms): 17 s on one H100.", "r²SCAN+rVV10 single point of the bulk crystal in our DFT code, with a search for lower electronic states (30 atoms): 18 s on 16 vCPUs (AMD EPYC).", "rev-vdW-DF2 single point of the bulk crystal in our DFT code, with a search for lower electronic states (30 atoms): 11 s on 16 vCPUs (AMD EPYC).", "RPBE single point of the bulk crystal in our DFT code, with a search for lower electronic states (30 atoms): 10 s on 16 vCPUs (AMD EPYC).", "HSE06-D3(BJ) single point of the bulk crystal in our DFT code, with a search for lower electronic states (30 atoms): 23 s on one H200.", "ωB97M-V single point of the bulk crystal in our DFT code, with a search for lower electronic states (30 atoms): 36 s on one H200."]}